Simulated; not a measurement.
{"material": "amorphous Si₄₀Al₃₁Hf₂₉ oxide", "nominal_atomic_percent": {"Al": 10.9, "Hf": 10.19, "O": 64.85, "Si": 14.06}, "how_its_cells_were_made": "The learned potential PET-MAD-S 1.6 cooled 6 melts of about 100 atoms (starting temperature 4100 to 4500 K) at 89 to 98 K/ps, with its pressure corrected to DFT's, to 45% of their starting temperature, and then to 300 K in a few ps. VASP, in r²SCAN+rVV10 without spin, then relaxed each glass's atoms and volume at 0 K. Springs kept the hot anions from pairing. So fast a quench leaves more disorder than a real glass has, and the composition may really crystallise or unmix.", "cell": "Number 6 of 6. One cell's values scatter about the glass's.", "atoms_in_the_cell": {"Al": 12, "Hf": 10, "O": 66, "Si": 14}, "structure": {"method": "A learned potential's quench, last relaxed in r²SCAN+rVV10 by our DFT code.", "cubic_cell_side_angstrom": 10.796, "positions_angstrom": {"Al": [[8.95, 8.36, 9.88], [4.12, 4.89, 6.72], [2.91, 0.32, 4.15], [7.48, 1.33, 5.2], [0.95, 3.98, 2.11], [8.0, 3.24, 7.35], [4.38, 7.96, 10.04], [2.5, 7.22, 1.9], [6.57, 5.69, 0.23], [4.68, 0.49, 10.52], [3.08, 3.56, 4.11], [10.13, 0.88, 6.43]], "Hf": [[7.43, 8.68, 4.88], [5.52, 5.76, 3.68], [9.57, 5.65, 8.86], [3.78, 4.82, 1.01], [6.63, 6.45, 8.04], [8.57, 3.93, 2.7], [1.78, 1.41, 9.21], [0.81, 4.19, 5.79], [4.78, 9.43, 7.4], [5.07, 3.19, 9.11]], "O": [[0.39, 2.63, 10.13], [1.67, 7.88, 6.22], [10.59, 1.25, 8.13], [9.36, 3.55, 8.46], [9.99, 9.9, 1.93], [3.79, 1.56, 9.36], [6.06, 2.29, 5.35], [9.76, 4.72, 4.65], [10.22, 4.84, 1.63], [0.17, 8.71, 4.26], [3.55, 7.98, 8.34], [6.12, 1.49, 10.45], [4.04, 0.89, 1.29], [1.9, 0.91, 2.89], [4.76, 9.69, 9.73], [2.44, 5.78, 7.74], [10.4, 5.63, 6.83], [1.49, 3.42, 7.73], [8.56, 1.78, 6.54], [10.67, 9.75, 6.79], [7.99, 8.88, 0.41], [8.58, 7.4, 8.42], [4.23, 4.27, 3.04], [6.35, 8.28, 7.15], [3.41, 7.09, 0.38], [7.66, 5.31, 9.54], [0.88, 7.89, 8.58], [7.21, 4.85, 3.78], [6.64, 2.75, 8.17], [3.47, 7.3, 3.41], [1.4, 3.92, 3.82], [5.91, 7.08, 9.88], [3.54, 1.93, 4.8], [8.59, 7.14, 5.42], [8.43, 2.23, 3.96], [1.98, 5.52, 1.76], [5.79, 7.86, 4.07], [5.1, 5.15, 8.19], [2.37, 3.01, 1.45], [5.19, 5.73, 5.65], [4.21, 3.09, 7.09], [3.04, 4.19, 9.81], [7.69, 3.02, 1.22], [0.6, 5.26, 9.53], [7.11, 10.46, 5.5], [1.76, 0.65, 0.19], [8.7, 1.53, 10.06], [9.96, 7.31, 2.42], [5.47, 4.25, 10.76], [2.81, 4.54, 5.57], [9.99, 9.65, 9.4], [7.73, 0.45, 1.48], [10.43, 2.6, 2.66], [9.89, 0.32, 4.69], [5.39, 6.01, 1.63], [9.79, 6.9, 10.6], [7.95, 4.99, 6.8], [7.86, 9.15, 3.08], [0.1, 2.32, 5.44], [1.9, 10.44, 5.38], [7.99, 5.79, 1.39], [4.08, 9.95, 3.61], [4.6, 0.5, 6.79], [4.05, 8.63, 5.8], [1.44, 8.55, 1.93], [1.76, 10.34, 8.48]], "Si": [[1.84, 4.59, 8.82], [10.06, 1.79, 4.02], [2.15, 7.4, 7.7], [9.09, 5.68, 5.77], [9.52, 6.29, 1.28], [9.9, 2.24, 9.28], [4.67, 1.92, 6.06], [7.54, 1.64, 0.4], [0.41, 9.47, 8.41], [2.5, 1.33, 1.46], [0.93, 9.2, 5.57], [0.02, 8.69, 2.63], [4.25, 8.49, 4.21], [8.37, 9.78, 1.69]]}}, "density": {"method": "The volume that VASP's r²SCAN+rVV10 gave after the learned potential's quench.", "known_error": "It was 4% from the measured density (root mean square) in 45 oxide glasses and dense films.", "g_per_cm3": 4.69}, "thermal_conductivity": {"method": "Calculated by the harmonic theory of Allen and Feldman, in r²SCAN+rVV10 without spin, by our plane-wave PAW DFT code. That relaxed the cell's atoms again at its volume, to 0.003 eV/Å, and found its force constants by perturbation theory, at 500 eV and Γ. They were interpolated to 4×4×4 wavevectors, with the long-ranged forces of the Born charges. A mode's diffusivity sums its couplings to the others by the heat flux, and we gave that sum's delta function a Gaussian's standard deviation of 1.4 meV, which is four spacings of the lower half of the modes. The modes have Bose–Einstein statistics, and the structure is frozen at every temperature. Anharmonicity, the long free paths of sound waves, any electrons' heat and a film's interfaces are left out.", "known_error": "It usually reads low, and it failed its check on films. For about 55 bulk oxide glasses at room temperature, it gave a median 0.8 of the measured value, and 0.65 to 1.1 for eight in ten. About a quarter of those were measured as diffusivities, which we multiplied by our own heat capacities. For 19 oxide and nitride films the median was 0.8 too, but that range was 0.5 to 1.6, and it predicted the changes between one laboratory's films no better than assuming none. In–Zn and In–Ga–Zn oxides read 0.45 to 0.75, and no oxide of Hf or Zr could be checked. Other temperatures are nearly unchecked, and the cold values can be much lower still, as Si₃N₄'s was at 100 K.", "at_300_k_w_per_m_k": 0.743, "along_x_y_and_z_at_300_k_w_per_m_k": [0.754, 0.752, 0.722], "by_temperature_w_per_m_k": {"100 K": 0.334, "150 K": 0.483, "200 K": 0.596, "250 K": 0.68, "300 K": 0.743, "400 K": 0.828, "500 K": 0.879, "600 K": 0.912}}, "dielectric_response": {"method": "Perturbation theory in r²SCAN+rVV10 by our DFT code, on a shifted 2×2×2 mesh, with the ions' part from the harmonic modes at Γ. One soft mode can dominate that part in a cell.", "known_error": "These weren't themselves checked against measurements. In 356 oxide cells both constants were a median 2% above those of a method in VASP, whose static constant erred by about 25% against measured oxides. That one was 1.6 to 1.8 times too high for five of nine films with much La or Zr, and only 0.4 to 0.6 of the four highest measured constants, those of Nb₂O₅, SrTa₂O₆, LaLuO₃ and a bismuth borate.", "electronic_dielectric_constant": 3.0, "static_dielectric_constant": 8.47, "mean_born_charges_e": {"Al": 2.84, "Hf": 4.52, "O": -1.91, "Si": 3.34}}, "run_times": ["r²SCAN+rVV10 relaxation, perturbation theory with a field and Allen–Feldman sums in our DFT code (102 atoms): 496 s on 16 vCPUs (AMD EPYC)."]}